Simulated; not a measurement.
{"material": "amorphous SiO₂/largely crystalline HfO₂ with an oxide layer of 75% Tm and 25% In", "family": "dipole layers between amorphous silica and largely crystalline hafnia", "design": {"dopant": "Tm", "codopant": "In", "share": 25}, "added_cations_1e14_per_cm2": {"In": 1.81, "Tm": 5.44}, "method": "Learned potentials made this structure. NEP89 quenched the two films, and PET-MAD relaxed them, and then, with every mass set to 25 u, melted the middle of the stack at 5000 K, held it at 3200 K for 4.5 ps, cooled it to 1400 K in 9 ps and then to 100 K, and relaxed it. r²SCAN in our DFT code at 500 eV (PAW, Γ point, dipole correction) then relaxed it for up to 12 steps, towards 0.12 eV/Å. Atoms tagged 0 stayed where the potentials put them, and those tagged 2 moved as one body. The undoped stacks' and crystalline oxides' values were calculated beforehand in our DFT code, with the same PAW files. A threshold shift is the vacuum step of a blank, which is the same stack with a layer of HfO₂, less this stack's. The learned potential is poor for open 4f shells, so it melted Lu in place of Tm, and only the DFT relaxation tells the two apart. There Tm is trivalent, with its 4f electrons held in the core, so their levels are left out of the gap.", "check_against_measurements": "This method missed its check: for six elements, differences between mean shifts were 0.32 V off, where 0.25 was allowed and predicting no change gives 0.44. That supports a large change's direction, and not its size. The other quantities are unchecked. No measured shift was compared for In. No measured shift was compared for Tm.", "limits": "There is no silicon channel, gate metal or fixed charge, and the layer was put at the interface by hand. The potentials have no explicit long-range electrostatics. PET-MAD's energies favour large dipoles more than r²SCAN's do, so it probably exaggerates differences between layers. The slab's free faces can set its gap. The melt's height is fixed by an assumed volume for each oxide, which the added thickness mostly repeats.", "note": "This is one small glass. Its step scatters from glass to glass by 0.6 to 1.2 V, depending on the layer, so only the mean of many is a prediction. A state's shares are as our DFT code divides it among the atoms, and another division would give other shares.", "caution": "Some of these results are doubtful; see the notes after them.", "zero_of_the_shifts": "The blank only adds HfO₂ to HfO₂, which should shift nothing, yet its vacuum step lies 0.26 ± 0.05 V from that of the stack with no layer, for an unknown cause. So the zero of these shifts is unsure by about that much, and those from the blank were mostly more negative than the measured ones. This layer's mean shift is negative from the blank and positive from the stack with no layer, so the calculation doesn't show which way it moves a threshold.", "threshold_shift_of_all_cells_V": {"mean": -0.171, "standard_error": 0.075, "cells": 128, "mean_from_the_stack_with_no_layer": 0.094}, "r2SCAN": {"vacuum_step_hafnia_less_silica_eV": -1.797, "slab_gap_eV": 2.899, "highest_filled_state_shares": {"O": 0.94, "Si": 0.04, "Hf": 0.0, "Tm": 0.02, "In": 0.0}, "lowest_empty_state_shares": {"O": 0.54, "Si": 0.04, "Hf": 0.01, "Tm": 0.05, "In": 0.36}, "threshold_shift_V": 0.79, "largest_force_left_eV_per_angstrom": 0.079, "dopants": {"In": {"effective_coordination_number": 4.39, "oxygen_bond_angstrom": 2.148, "share_of_its_oxygens_on_Si": 0.75, "share_of_its_oxygens_on_Hf": 0.12}, "Tm": {"effective_coordination_number": 4.92, "oxygen_bond_angstrom": 2.196, "share_of_its_oxygens_on_Si": 0.57, "share_of_its_oxygens_on_Hf": 0.39}}, "Si_O_Si_bridges": 39, "oxygens_on_one_Si": 19, "O_O_bonds": 0}, "structure_from_the_learned_potentials": {"cell_angstrom": [10.5, 10.5, 29.0], "elements": "O Si O Si O O O O O O Si O Si O O O O Si O Si O O O Si O O Si O O O O Si Si Si O O Si O Si O O O O O O O Si Si Si O Si O Si Si O Si O O O O Si O Si Si O O O O O O Si O O Hf O O Hf Hf Hf Hf O Hf O O Hf O Hf Hf Hf Hf O Hf O O O Hf O O Hf Hf O O O O O O O O O O O Hf Hf O O O O O Hf O Hf Hf O Hf Hf O O O Hf O O O O O O O Hf O O O O O O O O Tm Tm Tm O O O O O In Tm O O In Tm O Tm O O O", "tags": "01110011101001001010010001100110000011100011000111010000011110111111101121121222211212222111122112211222212212121121222121121112222112111112121111111111111111111111", "positions_angstrom": [[3.092, 1.121, 7.539], [9.162, 9.786, 16.736], [4.982, 6.162, 10.067], [6.079, 0.011, 10.169], [2.183, 6.984, 5.748], [3.866, 6.94, 7.788], [1.838, 2.469, 9.275], [10.482, 6.912, 10.51], [3.14, 0.947, 11.835], [9.058, 6.115, 8.457], [3.031, 10.178, 10.83], [5.565, 9.463, 7.38], [1.804, 0.98, 8.504], [0.282, 4.534, 9.319], [3.583, 2.873, 5.725], [0.832, 9.074, 6.386], [9.06, 0.963, 9.847], [8.568, 6.41, 6.946], [1.95, 10.364, 9.595], [7.041, 9.083, 7.942], [3.903, 4.361, 8.022], [10.034, 8.406, 12.546], [1.005, 6.893, 8.059], [4.42, 4.039, 6.508], [9.868, 6.897, 6.057], [4.753, 7.775, 12.374], [6.234, 3.313, 14.811], [9.535, 0.22, 5.378], [8.294, 2.97, 8.007], [10.48, 3.477, 15.036], [4.544, 10.106, 10.141], [8.001, 0.454, 5.911], [0.483, 0.132, 6.113], [3.167, 1.306, 5.934], [6.786, 10.088, 5.173], [8.024, 4.979, 6.324], [2.274, 4.895, 12.594], [6.485, 5.798, 12.136], [7.674, 5.586, 13.209], [7.524, 7.674, 7.188], [7.779, 2.079, 5.732], [0.487, 0.898, 7.56], [7.023, 9.19, 9.576], [9.164, 5.786, 12.515], [7.997, 10.326, 7.44], [5.934, 3.531, 6.714], [3.774, 6.914, 6.144], [7.976, 2.103, 9.425], [1.666, 3.937, 9.891], [2.447, 8.846, 11.435], [7.532, 3.424, 6.656], [1.643, 3.858, 11.527], [3.947, 5.738, 8.895], [5.308, 9.598, 5.783], [4.627, 8.132, 5.432], [0.841, 7.464, 6.535], [4.285, 0.281, 5.366], [6.489, 1.302, 9.266], [6.825, 0.152, 11.623], [2.152, 2.081, 15.743], [1.554, 3.53, 15.352], [4.343, 5.45, 5.68], [0.02, 6.111, 9.106], [5.009, 6.358, 11.725], [7.764, 3.042, 10.746], [1.308, 6.267, 12.77], [2.37, 3.884, 13.917], [2.613, 5.286, 9.745], [7.219, 2.344, 15.665], [1.712, 0.873, 5.301], [10.338, 6.86, 12.126], [1.956, 4.752, 16.363], [3.774, 3.072, 21.82], [6.597, 8.277, 18.365], [2.656, 3.086, 18.337], [8.975, 8.319, 23.775], [1.363, 8.256, 18.537], [10.272, 3.067, 23.403], [2.36, 8.32, 22.302], [5.024, 3.068, 23.405], [6.495, 10.068, 22.013], [6.589, 1.298, 18.609], [10.44, 9.692, 17.919], [9.024, 6.567, 21.817], [9.311, 10.063, 19.748], [8.974, 1.321, 23.775], [10.272, 6.567, 23.403], [10.273, 10.067, 23.404], [7.609, 1.318, 22.299], [1.425, 4.826, 18.411], [2.618, 8.313, 20.144], [4.134, 3.091, 19.723], [7.41, 3.952, 13.685], [9.024, 10.067, 21.818], [3.726, 8.321, 23.778], [9.069, 2.877, 16.316], [3.318, 7.298, 15.145], [3.725, 4.824, 23.779], [2.359, 4.821, 22.303], [4.095, 6.536, 19.707], [3.791, 5.369, 12.338], [0.916, 4.818, 23.825], [3.725, 1.321, 23.778], [8.975, 4.82, 23.776], [1.247, 6.57, 22.014], [5.368, 6.686, 17.843], [9.025, 3.068, 21.817], [6.168, 8.317, 23.823], [10.447, 8.272, 19.989], [6.497, 3.067, 22.014], [10.462, 4.78, 19.838], [5.023, 10.067, 23.404], [1.545, 1.399, 18.352], [5.165, 1.264, 20.071], [6.168, 1.318, 23.826], [7.93, 6.641, 18.222], [1.246, 3.068, 22.016], [1.246, 10.07, 22.015], [7.61, 4.818, 22.3], [0.011, 1.261, 19.718], [2.359, 1.319, 22.304], [9.274, 6.497, 19.696], [8.215, 0.031, 18.083], [7.609, 8.318, 22.3], [4.024, 10.044, 19.686], [5.178, 4.858, 19.767], [7.919, 1.289, 20.231], [3.774, 10.069, 21.82], [5.023, 6.567, 23.403], [6.495, 6.568, 22.013], [3.775, 6.571, 21.819], [7.965, 4.755, 20.093], [9.504, 0.707, 15.936], [0.917, 8.318, 23.827], [8.047, 2.794, 18.208], [2.523, 10.047, 18.201], [9.32, 3.051, 19.725], [5.141, 8.283, 19.9], [0.138, 6.595, 18.009], [0.917, 1.317, 23.827], [2.632, 4.88, 20.137], [6.168, 4.817, 23.825], [5.526, 10.082, 18.154], [2.642, 1.284, 20.099], [5.482, 4.446, 15.673], [8.892, 9.934, 11.208], [8.866, 6.821, 16.146], [3.927, 5.876, 16.283], [5.376, 2.318, 13.821], [9.988, 8.733, 15.631], [2.707, 6.567, 18.166], [7.665, 6.498, 14.501], [8.459, 4.733, 16.587], [7.49, 2.038, 12.503], [6.755, 4.712, 18.067], [2.08, 10.186, 14.079], [5.457, 2.889, 18.154], [0.015, 10.145, 14.169], [3.227, 1.551, 13.779], [0.135, 3.038, 17.895], [2.915, 8.226, 13.354], [9.137, 0.654, 12.91], [7.864, 8.448, 20.044], [7.842, 8.69, 16.708]]}, "structure_after_r2SCAN": {"cell_angstrom": [10.5, 10.5, 29.0], "elements": "O Si O Si O O O O O O Si O Si O O O O Si O Si O O O Si O O Si O O O O Si Si Si O O Si O Si O O O O O O O Si Si Si O Si O Si Si O Si O O O O Si O Si Si O O O O O O Si O O Hf O O Hf Hf Hf Hf O Hf O O Hf O Hf Hf Hf Hf O Hf O O O Hf O O Hf Hf O O O O O O O O O O O Hf Hf O O O O O Hf O Hf Hf O Hf Hf O O O Hf O O O O O O O Hf O O O O O O O O Tm Tm Tm O O O O O In Tm O O In Tm O Tm O O O", "tags": "01110011101001001010010001100110000011100011000111010000011110111111101121121222211212222111122112211222212212121121222121121112222112111112121111111111111111111111", "positions_angstrom": [[3.092, 1.121, 7.539], [9.423, 9.562, 16.606], [5.048, 6.089, 10.025], [6.136, 0.004, 10.181], [2.183, 6.984, 5.748], [3.866, 6.94, 7.788], [1.859, 2.451, 9.268], [10.535, 6.818, 10.508], [3.146, 0.931, 11.774], [9.058, 6.115, 8.457], [3.071, 10.149, 10.787], [5.565, 9.463, 7.38], [1.804, 0.98, 8.504], [0.31, 4.495, 9.239], [3.583, 2.873, 5.725], [0.832, 9.074, 6.386], [9.081, 0.909, 9.804], [8.568, 6.41, 6.946], [1.967, 10.337, 9.572], [7.041, 9.083, 7.942], [3.903, 4.361, 8.022], [10.16, 8.281, 12.546], [1.005, 6.893, 8.059], [4.42, 4.039, 6.508], [9.868, 6.897, 6.057], [4.891, 7.659, 12.325], [6.428, 3.122, 14.753], [9.535, 0.22, 5.378], [8.294, 2.97, 8.007], [10.68, 3.266, 14.879], [4.603, 10.095, 10.145], [8.001, 0.454, 5.911], [0.483, 0.132, 6.113], [3.167, 1.306, 5.934], [6.786, 10.088, 5.173], [8.024, 4.979, 6.324], [2.375, 4.767, 12.55], [6.586, 5.658, 12.085], [7.765, 5.447, 13.17], [7.524, 7.674, 7.188], [7.779, 2.079, 5.732], [0.487, 0.898, 7.56], [7.055, 9.176, 9.57], [9.272, 5.67, 12.523], [7.997, 10.326, 7.44], [5.934, 3.531, 6.714], [3.774, 6.914, 6.144], [8.021, 2.087, 9.407], [1.681, 3.92, 9.86], [2.55, 8.789, 11.39], [7.532, 3.424, 6.656], [1.641, 3.811, 11.491], [3.947, 5.738, 8.895], [5.308, 9.598, 5.783], [4.627, 8.132, 5.432], [0.841, 7.464, 6.535], [4.285, 0.281, 5.366], [6.523, 1.305, 9.288], [6.921, 0.107, 11.616], [2.32, 1.888, 15.675], [1.737, 3.335, 15.243], [4.343, 5.45, 5.68], [0.032, 6.072, 9.076], [5.122, 6.241, 11.674], [7.888, 3.032, 10.726], [1.409, 6.145, 12.775], [2.56, 3.722, 13.836], [2.622, 5.286, 9.759], [7.446, 2.119, 15.532], [1.712, 0.873, 5.301], [10.439, 6.74, 12.12], [2.141, 4.548, 16.249], [4.068, 2.818, 21.667], [6.844, 8.012, 18.232], [2.89, 2.847, 18.205], [9.268, 8.064, 23.622], [1.621, 8.016, 18.373], [10.565, 2.813, 23.25], [2.654, 8.065, 22.149], [5.317, 2.813, 23.251], [6.789, 9.813, 21.859], [6.846, 1.043, 18.468], [10.715, 9.484, 17.774], [9.318, 6.312, 21.664], [9.588, 9.832, 19.596], [9.268, 1.066, 23.621], [10.565, 6.312, 23.249], [10.566, 9.812, 23.25], [7.902, 1.063, 22.146], [1.671, 4.579, 18.3], [2.895, 8.068, 19.981], [4.391, 2.829, 19.566], [7.544, 3.814, 13.622], [9.317, 9.812, 21.664], [4.019, 8.066, 23.625], [9.301, 2.642, 16.183], [3.466, 7.182, 15.122], [4.019, 4.57, 23.626], [2.653, 4.566, 22.15], [4.357, 6.289, 19.558], [3.88, 5.277, 12.288], [1.209, 4.564, 23.672], [4.019, 1.066, 23.624], [9.269, 4.565, 23.622], [1.54, 6.315, 21.861], [5.587, 6.463, 17.703], [9.319, 2.814, 21.663], [6.462, 8.062, 23.67], [10.726, 8.034, 19.831], [6.79, 2.813, 21.861], [10.716, 4.538, 19.706], [5.316, 9.812, 23.251], [1.794, 1.15, 18.187], [5.443, 1.006, 19.943], [6.461, 1.063, 23.672], [8.16, 6.377, 18.065], [1.54, 2.814, 21.862], [1.54, 9.815, 21.862], [7.903, 4.563, 22.146], [0.284, 1.026, 19.573], [2.652, 1.065, 22.15], [9.519, 6.255, 19.536], [8.502, -0.173, 17.94], [7.902, 8.064, 22.147], [4.294, 9.796, 19.529], [5.433, 4.603, 19.585], [8.196, 1.041, 20.084], [4.068, 9.815, 21.666], [5.316, 6.313, 23.25], [6.789, 6.313, 21.859], [4.068, 6.316, 21.666], [8.232, 4.512, 19.949], [9.72, 0.482, 15.788], [1.211, 8.064, 23.674], [8.276, 2.569, 18.064], [2.792, 9.81, 18.042], [9.568, 2.815, 19.571], [5.42, 8.033, 19.779], [0.373, 6.354, 17.867], [1.211, 1.063, 23.674], [2.905, 4.634, 20.002], [6.461, 4.562, 23.672], [5.794, 9.827, 18.018], [2.924, 1.032, 19.937], [5.751, 4.245, 15.693], [8.974, 9.82, 11.1], [9.113, 6.603, 16.011], [4.116, 5.695, 16.166], [5.498, 2.184, 13.803], [10.248, 8.514, 15.508], [2.943, 6.311, 18.038], [7.733, 6.352, 14.47], [8.7, 4.497, 16.414], [7.739, 1.936, 12.428], [6.957, 4.459, 17.847], [2.271, 9.981, 14.028], [5.685, 2.601, 18.001], [0.197, 9.961, 14.022], [3.411, 1.333, 13.749], [0.365, 2.802, 17.75], [3.018, 8.017, 13.271], [9.333, 0.53, 12.783], [8.146, 8.19, 19.887], [8.107, 8.466, 16.61]]}, "notes_on_the_results": {"known_limit": "Where our DFT code holds a lanthanide's 4f shell in the core, it uses pslibrary's PAW files with an added f projector. That projector was set by agreement with VASP, so a repeat in VASP isn't wholly independent. "}, "run_times": ["melt and quench of 2 cells with the learned potential PET-MAD, 64 runs (164 atoms): 2,062 to 6,628 s each on 4 vCPUs (AMD EPYC, Intel Xeon).", "r²SCAN relaxation in our DFT code, 128 runs (164 atoms): 166 to 1,168 s each on 16 vCPUs (AMD EPYC, Intel Xeon).", "HSE06 single point in our DFT code, 4 runs (164 atoms): 522 to 1,091 s each on 16 vCPUs (AMD EPYC, Intel Xeon)."]}